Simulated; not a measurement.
{"formula": "La3Co", "space_group": "P6_3/mcm", "property": "Bader charges", "method": {"name": "r²SCAN, with Bader's analysis of the density", "program": "our DFT code", "known_error": "In our tests on over 100 crystals, our DFT code's and VASP's mean charges of an element differed by 0.01 e in the median, and by about 0.3 e at most, in perchlorates, where our DFT code's match a calculation with all the electrons."}, "notes": ["A Bader charge is not an oxidation state: in a salt it's usually smaller, and in an alloy it also counts how the atoms share the space.", "Our own script averages the atoms' charges, and gives any maximum of the density on a bond between two like atoms of a non-metal or metalloid to those atoms.", "Electrons between the atoms, as in an electride, count as an atom's unless the density has a maximum there.", "The remaining notes are on the crystal's structure and ground state.", "r²SCAN puts the magnetic metals Cr, Fe and Co too low in energy beside many of their compounds, so one that has been made can seem unstable, most of all where that element is among its competing phases."], "caution": "The crystal's structure or ground state is in some doubt; see the notes after the results.", "values": {"mean_charges_e": {"La": 0.54, "Co": -1.46}, "mean_basin_volumes_Å3": {"La": 34.0, "Co": 23.3}, "electrons_outside_the_atoms_per_formula_unit": 0.15}, "structure": {"cell": {"a": 6.867, "c": 6.244}, "sites": [["La", "6g", 0.3335, 0, 0.25], ["Co", "2b", 0, 0, 0]], "relaxed_in": "r²SCAN", "starting_structure": "a calculated one from the Alexandria database"}, "ground_state": {"method": "r²SCAN", "program": "our DFT code", "energy_above_hull_meV_per_atom": 69, "magnetic_order": "antiferromagnetic"}, "notes_on_the_results": {"notes": ["The density has maxima away from the nuclei, whose 0.15 electrons per formula unit belong to no atom.", "The remaining notes are on the crystal's structure and ground state.", "Another structure of this formula, one from the Materials Project in space group Pnma, lies 40 meV per atom below the crystal.", "DFT often gives a metal weak moments that the real one lacks, so this one's may not be real."]}, "run_times": {"this_property": ["Our DFT code, r²SCAN single point with Bader charges (16 atoms, 256 k-points, spin-polarised): 2.8 min on 16 vCPUs (Intel Xeon)."]}}